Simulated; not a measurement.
{"material": "amorphous In₇₄Ga₁₄Zn₁₂ oxide", "family": "amorphous oxide semiconductors", "design": {"base": "In", "second": "Zn", "second_percent": 12, "third": "Ga", "third_percent": 14, "fourth": null, "fourth_percent": 0}, "nominal_atomic_percent": {"Ga": 5.74, "In": 30.33, "O": 59.02, "Zn": 4.92}, "method": "One cell of this glass, which learned potentials quenched from the melt and DFT then relaxed. One cell's values scatter about the glass's. Springs kept the hot anions from pairing. So fast a quench leaves more disorder than a real glass has, and the composition may really crystallise or unmix. VASP then calculated the cells in r²SCAN+rVV10 at one k-point, without spin. A cell counts as relaxed if no force is over 0.15 eV/Å. A learned potential proposes how the ions follow a strain or a field, and directions in which it slides are pinned. That can leave one cell's modulus a fifth too high. The moduli are Voigt's averages, an upper bound. Neighbours are counted within 1.32 times the cation's usual distance to its three nearest anions, and their means are over the cations. The mean bond length averages each kind of bond's median. The formation energy is from the elements' crystals and molecules, whose runs had their own cutoff and k-meshes, with no correction. The electrons' responses are plain r²SCAN's. ε∞ is from our DFT code, by perturbation theory on a 3×3×3 mesh, with the cells as VASP had relaxed them. The ions' part of κ is VASP's, with Born charges from a finite field at one k-point. The spectrum is VASP's, of independent electrons on a 3×3×3 mesh, with the empty bands raised by HSE06's shift. Tauc's line is fitted where α is 30,000 to 200,000 per cm, and no gap is given where it ends well below the cells' lowest transitions. The index is at 633 nm, from our DFT code's ε∞, with that spectrum's dispersion.", "check_against_measurements": {"summary": "Against measurements on dense films and bulk glasses of oxides and oxynitrides, this method's mean error, and its root-mean-square error in a change, were: density 1% low and 5% (45 cases); Young's modulus 18% low and 21% (29 cases); index 1% high and 3% (34 cases); dielectric constant κ 3% low and 37% (76 cases); Tauc gap 13% low and 23% (31 cases, and 1 with no value). Over amorphous materials of all sorts, they were 1% high and 2% for 50 bond lengths, and 1% high and 13% for 53 coordination numbers. No formation energy or thermal conductivity was compared. Those cases had ε∞ from VASP's finite field at one k-point, so the index and κ with our DFT code's ε∞ haven't been compared with measurements.", "properties": {"density": {"bar": "met", "least_change_taken_as_resolved": "12%"}, "Young's modulus": {"bar": "missed, with an error in a change of 21% (23% among films), against a bar of 11% and 64% for predicting no change", "least_change_taken_as_resolved": "26%"}, "refractive index": {"bar": "missed, with an error in a change of 4.1% among films, against a bar of 3.5% and 19% for predicting no change", "least_change_taken_as_resolved": "7%"}, "dielectric constant κ": {"bar": "missed, with an error in a change of 37% (45% among films), against a bar of 15% and 90% for predicting no change", "least_change_taken_as_resolved": "57%"}, "mean bond length": {"bar": "missed, with an error in a change of 2.7% among films, against a bar of 2% and 22% for predicting no change", "least_change_taken_as_resolved": "4%"}, "mean coordination number": {"bar": "missed, with an error in a change of 13% (15% among films), against a bar of 10% and 69% for predicting no change", "least_change_taken_as_resolved": "17%"}}}, "atoms_in_the_cell": {"Ga": 6, "In": 30, "O": 59, "Zn": 5}, "density_g_per_cm3": 6.554, "youngs_modulus_gpa": 111.371, "mean_coordination": 5.317, "mean_bond_length_angstrom": 2.114, "formation_energy_ev_per_atom": -1.777, "static_dielectric_constant": 15.66, "refractive_index": 2.168, "bulk_modulus_gpa": 104.636, "shear_modulus_gpa": 42.103, "electronic_dielectric_constant": 4.401, "hse06_gap_between_levels_at_gamma_ev": 2.204, "failures": [], "structure_from_the_learned_potential": {"cubic_cell_side_angstrom": 10.943, "positions_angstrom": {"Ga": [[10.208, 7.296, 7.438], [9.406, 8.147, 1.644], [9.354, 0.067, 3.308], [1.288, 8.319, 4.329], [3.64, 1.483, 1.635], [1.995, 4.977, 8.761]], "In": [[6.19, 7.463, 10.623], [3.857, 10.359, 9.719], [6.906, 9.256, 7.422], [2.998, 0.35, 4.154], [3.938, 3.784, 3.762], [6.136, 10.174, 4.102], [9.141, 1.497, 10.887], [4.742, 1.108, 6.856], [6.715, 3.146, 5.676], [9.609, 3.17, 4.423], [9.181, 9.494, 9.736], [8.837, 1.141, 6.958], [3.813, 8.789, 6.743], [9.818, 4.011, 8.098], [6.51, 6.593, 2.514], [1.097, 1.609, 9.471], [6.53, 6.519, 5.557], [0.934, 10.361, 6.716], [7.004, 3.545, 9.672], [9.16, 8.002, 4.876], [6.375, 0.206, 1.049], [0.891, 10.57, 1.061], [3.752, 8.761, 1.651], [0.887, 5.865, 2.612], [1.466, 5.64, 5.747], [9.25, 4.822, 0.813], [1.277, 8.106, 9.794], [3.669, 5.077, 0.477], [1.639, 2.669, 6.642], [0.816, 2.815, 1.779]], "O": [[2.633, 7.556, 5.514], [5.916, 5.507, 9.497], [1.961, 1.584, 0.505], [8.557, 6.836, 6.801], [8.7, 10.218, 7.818], [5.486, 7.627, 6.978], [7.593, 10.862, 2.799], [9.813, 9.14, 3.211], [2.218, 9.258, 8.058], [10.357, 3.171, 0.139], [7.348, 9.016, 5.373], [7.561, 3.269, 3.791], [6.406, 4.898, 6.844], [5.143, 8.356, 3.253], [5.014, 0.66, 2.756], [2.517, 5.268, 3.965], [3.452, 4.071, 9.651], [8.66, 5.019, 9.51], [7.453, 8.096, 9.139], [10.342, 7.908, 9.11], [2.997, 1.121, 8.734], [7.211, 2.337, 0.498], [10.408, 4.093, 2.747], [2.422, 9.37, 10.894], [5.063, 10.215, 8.01], [10.742, 0.217, 10.137], [10.715, 8.626, 6.255], [2.637, 0.999, 6.141], [2.165, 7.736, 2.73], [1.34, 10.084, 4.673], [0.87, 3.469, 8.583], [4.455, 10.295, 5.354], [9.616, 1.045, 4.839], [0.472, 3.782, 5.441], [2.549, 2.194, 3.124], [8.816, 3.288, 6.398], [2.333, 6.386, 9.857], [10.217, 6.509, 1.448], [8.014, 10.708, 10.857], [4.619, 1.023, 0.073], [1.838, 4.623, 1.273], [7.931, 6.56, 4.038], [0.148, 6.826, 4.413], [6.792, 1.055, 6.184], [5.524, 2.707, 8.331], [10.579, 8.98, 0.502], [2.862, 4.631, 7.101], [4.656, 2.771, 5.407], [5.217, 9.35, 0.166], [0.326, 5.778, 7.573], [5.254, 5.612, 4.007], [8.663, 2.302, 8.881], [4.719, 6.749, 1.071], [4.596, 3.428, 1.754], [10.411, 0.93, 2.014], [2.696, 10.572, 2.196], [0.145, 1.179, 7.414], [7.628, 7.903, 1.231], [7.246, 5.029, 1.264]], "Zn": [[4.77, 4.612, 7.924], [7.464, 6.185, 8.352], [4.185, 2.341, 9.702], [3.766, 6.921, 3.951], [6.636, 3.346, 2.103]]}}, "structure_relaxed_by_dft": {"cubic_cell_side_angstrom": 10.916, "positions_angstrom": {"Ga": [[10.177, 7.281, 7.439], [9.398, 8.119, 1.641], [9.36, 0.055, 3.306], [1.252, 8.329, 4.286], [3.652, 1.508, 1.629], [1.98, 4.986, 8.73]], "In": [[6.177, 7.438, 10.594], [3.845, 10.329, 9.7], [6.879, 9.236, 7.408], [2.991, 0.363, 4.151], [3.925, 3.789, 3.75], [6.141, 10.208, 4.143], [9.128, 1.492, 10.861], [4.714, 1.093, 6.856], [6.681, 3.123, 5.667], [9.585, 3.16, 4.408], [9.149, 9.466, 9.717], [8.814, 1.128, 6.939], [3.785, 8.763, 6.738], [9.792, 3.997, 8.061], [6.48, 6.604, 2.514], [1.101, 1.62, 9.447], [6.502, 6.51, 5.544], [0.914, 10.343, 6.71], [6.983, 3.517, 9.639], [9.133, 7.968, 4.867], [6.366, 0.19, 1.058], [0.914, 10.559, 1.064], [3.763, 8.751, 1.662], [0.894, 5.855, 2.588], [1.457, 5.65, 5.727], [9.218, 4.804, 0.802], [1.257, 8.085, 9.814], [3.681, 5.067, 0.454], [1.645, 2.673, 6.616], [0.821, 2.812, 1.777]], "O": [[2.601, 7.561, 5.492], [5.871, 5.475, 9.494], [1.975, 1.583, 0.5], [8.543, 6.778, 6.772], [8.682, 10.184, 7.798], [5.452, 7.593, 6.977], [7.599, 10.801, 2.793], [9.842, 9.105, 3.216], [2.191, 9.229, 8.062], [10.352, 3.167, 0.122], [7.321, 8.966, 5.366], [7.536, 3.224, 3.783], [6.386, 4.88, 6.824], [5.143, 8.348, 3.271], [5.026, 0.672, 2.76], [2.503, 5.262, 3.95], [3.431, 4.048, 9.612], [8.63, 4.996, 9.478], [7.435, 8.064, 9.105], [10.301, 7.872, 9.118], [2.999, 1.116, 8.702], [7.207, 2.335, 0.504], [10.373, 4.093, 2.734], [2.432, 9.346, 10.886], [5.05, 10.18, 8.0], [10.728, 0.21, 10.108], [10.677, 8.611, 6.249], [2.62, 0.99, 6.133], [2.154, 7.732, 2.704], [1.314, 10.092, 4.658], [0.867, 3.466, 8.552], [4.428, 10.265, 5.354], [9.615, 1.034, 4.842], [0.449, 3.792, 5.444], [2.535, 2.207, 3.128], [8.769, 3.271, 6.372], [2.355, 6.387, 9.838], [10.221, 6.489, 1.39], [7.99, 10.687, 10.821], [4.63, 1.011, 0.066], [1.854, 4.604, 1.262], [7.914, 6.528, 4.017], [0.131, 6.807, 4.387], [6.762, 0.993, 6.126], [5.523, 2.679, 8.288], [10.574, 8.974, 0.512], [2.861, 4.631, 7.064], [4.626, 2.745, 5.39], [5.217, 9.323, 0.162], [0.349, 5.775, 7.575], [5.235, 5.591, 4.003], [8.637, 2.281, 8.853], [4.706, 6.741, 1.082], [4.583, 3.412, 1.735], [10.393, 0.945, 2.005], [2.712, 10.558, 2.2], [0.133, 1.195, 7.398], [7.614, 7.902, 1.225], [7.221, 5.038, 1.262]], "Zn": [[4.742, 4.605, 7.897], [7.419, 6.15, 8.32], [4.184, 2.333, 9.681], [3.749, 6.92, 3.946], [6.62, 3.348, 2.1]]}}, "run_times": ["r²SCAN response to a field in our DFT code, 4 runs (100 atoms): 28 to 32 s each on one H100."]}